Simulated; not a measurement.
{"formula": "TaW", "space_group": "Fd-3m", "property": "barrier to an atom's migration", "of": {"atom": "Ta", "mechanism": "vacancy", "path": "the easiest"}, "method": {"name": "r²SCAN in a supercell, on paths from nudged elastic bands in the learned potential PET-MAD", "program": "The DFT code, with UPET 0.3.1 and ASE 3.30 for the paths", "known_error": "For vacancies in eight pure metals in our tests, plain r²SCAN missed measured barriers by 0.12 eV on average."}, "notes": ["The barrier is the least energy, above the lowest form of one isolated vacancy, at which the hops that were found join into an endless path. The energy to make the vacancy, its binding to other defects, and zero-point motion are left out.", "The supercell has 64 atoms and repeats every 11.2 Å, with the crystal's lattice held. The vacancy is neutral, since the crystal is a metal.", "The potential's own values come from structures that the learned potential PET-MAD relaxed and DFT didn't. The potential was trained on r²SCAN.", "Only hops between Ta's own sites were tried, though in an alloy a path through another element's may be lower.", "The search follows a limited number of forms and hops, and can miss a lower path.", "Fixed settings of the search for hops, unless a run says otherwise: BFGS relaxes the defect's forms to 0.015 eV/Å or for 150 steps, whichever comes first. A band starts with 5 to 9 images between its ends, and has springs of 1 eV/Å² and the improved tangent. FIRE moves it to 0.3 eV/Å or for 25 steps, and then, with its top image climbing and looser limits for the others, to 0.04 eV/Å or for 80 steps. A band that passes a resting place is split there. A top image that hasn't settled is then moved on its own, by BFGS. A hop is given up if its ends relax to other places, if over 0.12 eV/Å is left on its top image, or if an atom jumps over 2.2 Å between images. In a larger cell BFGS relaxes each form and saddle to 0.01 eV/Å or for 110 steps, with a saddle kept from moving along its band. Any band still running 120 minutes into the search is stopped, and so is any relaxation at 180 minutes.", "Fixed settings of DFT's correction of a hop: it takes up to 10 quasi-Newton steps, which start from the potential's force constants and move no atom over 0.2 Å. They end once the next is predicted to change the energy by under 0.02 eV, or 0.06 after the last that is allowed, and that change is added. A saddle whose first forces reach 0.15 eV/Å (rms) is also tested by a step off it, if any step is left.", "The values leave out spin–orbit coupling."], "caution": "Some of these results are doubtful; see the notes after them.", "structure": {"origin_choice": 2, "cell": {"a": 6.449}, "sites": [["Ta", "8a", 0.125, 0.125, 0.125], ["W", "8b", 0.375, 0.375, 0.375]], "relaxed_in": "r²SCAN", "starting_structure": "an ordered model of a disordered alloy, made by putting other elements into a structure from the Materials Project or the Crystallography Open Database and relaxing it with the learned potential PET-OMat"}, "values": {"barrier_eV": 1.07, "path_crosses_the_crystal": "in all three directions", "hops_calculated_in_DFT": [{"between": "two Ta sites", "length_Å": 2.79, "direction": "along ⟨111⟩", "saddle_above_the_lowest_form_eV": 1.07}], "neighbours_of_the_moving_atom": {"at_the_limiting_saddle": "6 W at 2.73 Å and 6 Ta at 3.39 Å", "nearest_other_atom_there": "W at 4.12 Å", "nearest_W_there_had_they_not_moved": "2.67 Å", "nearest_W_when_it_is_on_its_lattice_site": "10 at 2.79 to 3.22 Å"}, "by_the_learned_potential_alone": {"barrier_without_size_correction_eV": 0.48, "energies_along_the_limiting_hop_without_size_correction_eV": [0.0, 0.26, 0.44, 0.48, 0.45, 0.29, 0.01], "limiting_hop_bows_by_Å": 0.0}}, "ground_state": {"method": "r²SCAN", "program": "dft", "energy_above_hull_meV_per_atom": 39, "magnetic_order": "none"}, "notes_on_the_results": {"notes": ["The barrier isn't corrected for the strain between the defect and its periodic copies, which is often worth 0.1 eV. The potential's correction, from a cell of 256 atoms (18.2 Å), wasn't applied, since the potential is too far from r²SCAN here.", "On the potential's vacancy and saddle, r²SCAN found forces of 0.17 eV/Å (rms). Relaxing them in r²SCAN moved atoms by up to 0.05 Å. That took 2 steps for the vacancy and 2 steps for the saddle.", "In the supercell the potential has 0.48 eV for the saddle that limits its own easiest path, and on the same structures, with no atom moved, a second potential, PET-OMat, has 0.76 eV.", "The remaining notes are on the crystal's structure and ground state.", "The crystal lies 39 meV per atom above another structure of this formula, one from OQMD in space group Imma."]}, "run_times": {"this_property": ["The learned potential PET-MAD, relaxations and nudged elastic bands for a vacancy's hops (63 atoms, at least 1 path, minima and saddles relaxed again with 255 atoms): 49 s on 16 vCPUs (Intel Xeon).", "The learned potential PET-MAD, finite-difference Hessian to precondition DFT's steps, 2 runs (63 atoms): 48 to 56 s each on 4 vCPUs (AMD EPYC).", "r²SCAN single point, 7 runs (63 atoms, 4×4×4 k-mesh): 29 s to 3.0 min each on 16 vCPUs (AMD EPYC), summing to 7.2 min.", "Together these used 2.3 vCPU-hours."]}}